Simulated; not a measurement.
{"formula": "SeO2", "space_group": "P4_2/mbc", "property": "relaxed structure and ground state", "method": {"name": "HSEsol", "program": "dft", "in_general": "The crystal is relaxed with density functional theory in a plane-wave PAW code, using HSEsol, a hybrid of PBEsol with a quarter of exact exchange at short range, with spin. DFT starts from a learned potential's guess (PET-MAD or PET-OMat) where that lies near the starting structure, and from the starting structure too where the guess goes far. A few collinear magnetic orders are tried wherever a moment survives, and the relaxation keeps the starting symmetry unless such an order lowers it. All this is at 0 K, for perfectly ordered crystals, without zero-point energy, spin–orbit coupling, a Hubbard U or long-range dispersion forces. Here r²SCAN relaxes each crystal first and searches its magnetic orders. HSEsol then relaxes it again on a coarser k-mesh, and its energy is corrected to the usual mesh by the change that r²SCAN shows between the two. In HSE06, where we tested it, that leaves an error of about 2 meV per atom in an insulator, and up to 20 in a metal. Where both functionals give a crystal no moments and a gap of over 0.15 eV, and r²SCAN shows that the coarser mesh displaces its structure, that is corrected in the same way.", "caveats": ["HSEsol keeps HSE06's screening length, which HSE06's authors chose partly by its agreement with 13 solids' measured band gaps, and this crystal may have been among them."]}, "values": {"volume_Å3_per_atom": 14.42, "density_g_per_cm3": 4.26, "formation_energy_eV_per_atom": -0.694, "band_gap_eV": 5.25, "least_direct_gap_eV": 5.47, "magnetic_order": "none"}, "structure": {"cell": {"a": 8.316, "c": 5.003}, "sites": [["Se", "8h", 0.137, 0.2057, 0], ["O", "8g", 0.3573, 0.8573, 0.25], ["O", "8h", 0.0552, 0.8255, 0]], "relaxed_in": "HSEsol", "starting_structure": "a measured one from the Crystallography Open Database", "before_relaxation": {"space_group": "P4_2/mbc", "cell": {"a": 8.362, "c": 5.061}, "sites": [["Se", "8h", 0.1337, 0.2102, 0], ["O", "8g", 0.362, 0.862, 0.25], ["O", "8h", 0.0571, 0.8249, 0]]}}, "measured": ["Measured at 286 K: a = 8.362 Å and c = 5.061 Å (Ståhl et al., Zeitschrift für Kristallographie 202, 99, 1992; COD 9008418). The relaxed volume is 2.2% smaller. In the measured cell, the relaxed fractional coordinates put every atom within 0.06 Å of its measured place."], "notes_on_the_results": {"notes": ["Relaxed SeO₂: space group P4_2/mbc, 24 atoms in the primitive cell, 14.42 Å³ per atom, 4.26 g/cm³", "Neighbours: Se has 3 O (1 at 1.62 and 2 at 1.78 Å) [SeO₃ trigonal pyramid]. O1 has 2 Se at 1.78 Å (122° apart). O2 has 1 Se at 1.62 Å.", "The strongest bonds, judged by their lengths, form chains, and the shortest contact between those is Se–O at 2.75 Å.", "Formation energy: −0.694 eV per atom, from trigonal Se (space group P3_121) and O₂ molecules.", "Magnetism: no moments.", "r²SCAN had relaxed the crystal to 15.17 Å³ per atom.", "Band gap (HSEsol): 5.25 eV, indirect, from Z to M. The least direct gap is 5.47 eV, at Z. On this structure r²SCAN's gap is 4.29 eV, and its least direct gap is 4.47 eV."]}, "run_times": {"this_calculation": ["r²SCAN single point, 3 runs (24 atoms): from 6 s (8 k-points) to 19 s (24 k-points, spin-polarised) on 4 vCPUs (AMD EPYC), summing to 41 s.", "r²SCAN relaxation (24 atoms, 24 k-points, 7 steps): 26 s on 4 vCPUs (AMD EPYC).", "r²SCAN relaxation (24 atoms, 128 k-points, 2 steps): 9 s on 16 vCPUs (AMD EPYC).", "HSEsol relaxation (24 atoms, 8 k-points, 7 steps): 2.6 min on 16 vCPUs (AMD EPYC).", "r²SCAN single point with band energies (24 atoms, 24 k-points, bands at 38 k-points): 11 s on 16 vCPUs (AMD EPYC).", "r²SCAN single point with band energies (24 atoms, 24 k-points, bands at 9 k-points): 10 s on 4 vCPUs (AMD EPYC).", "HSEsol single point (24 atoms, 16 k-points): 22 s on 16 vCPUs (AMD EPYC).", "Together these used 58 vCPU-minutes."]}}